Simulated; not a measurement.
{"film": "amorphous In–Sc oxide (In:Sc = 5:1)", "defect": "an oxygen vacancy", "series": "Oxygen vacancies in amorphous In–Sc oxide (In:Sc = 5:1), from site to site", "method": "Plane-wave PAW DFT in our DFT code, at the one k-point (¼, ¼, ¼) and at the film's own fixed lattice. r²SCAN found the structures, with the middle of a smooth cutoff at 330 eV in the searches and then at 540 eV. HSE06, DD-PBE0 and HISS are single points at those structures, at 510 eV. DD-PBE0 has 1/ε∞ = 0.246 of exact exchange, by the film's calculated ε∞, and HISS is a double range-separated hybrid. An even number of electrons was relaxed without spin, and then tested for a lower magnetic state in r²SCAN, but in the hybrids only at saddles with a narrow gap. \"HSE06, relaxed\" is no single point, but has each structure converged again in HSE06. At each charge DFT relaxed starting structures about the site, and for a full shell that stayed there a learned potential proposed more. The lowest form at the site was taken, which needn't be the lowest in the cell. Where hops were searched, it then settled, step by step, into any lower minimum that it reaches with its electrons kept, either over less than 0.2 eV or, if that minimum is no hop away, by a way no higher than its lowest hop. Values are for the settled form unless they say otherwise. A vacancy lies at that O site of the perfect film which is left over when all O are matched to those by the least movement, so it can move while trapped electrons stay on some of the same metals. An ionised one often settles at another site, and its main level then includes that move. Annealing, which wasn't done, would let an ionised one find lower sites and the glass close up further about it, and so raise its levels. Where no other start held two electrons, some moved metals or an O by 1 to 3 Å to make room for them, and how fast such a form arises is unknown. A formation energy has the Fermi level at the conduction edge, counts O from ½O₂ and H from ½H₂ at rest, and has Kumagai and Oba's correction for a charge's images. A level (q/q′) is the Fermi level at which those charges tie. Levels are counted from the same method's conduction edge in the perfect cell, with its atoms at rest, so a negative one is in the gap and a positive one in the band. That edge is at Γ, from a 2×2×2 mesh. Electrons that spread over more than a quarter of the atoms are the band's, and give no value. Atoms' shares and charges, lengths and harmonic wavenumbers are r²SCAN's. A free energy adds the ideal gas and three modes for each atom that comes or goes, and no other change in the film's vibrations or edges. To see whether the glass itself had relaxed, each full shell's form was undone, with any missing O put back in the best of up to 25 holes. A form one hop away wasn't, and may include such a gain. It's the end of one of the lowest few hops, and others may end lower. A metal counts as bonded to O and to H within 2.65 and 2.45 Å for In and 2.7 and 2.5 Å for Sc. A bond to O is broken or made if it passes that by 0.15 Å on both sides. Coordinates are in Å from the O, the vacant site, the H or the middle of two H.", "film's_making": "The film is modelled by 6 cubic and periodic cells of 150 atoms, with no surface and no hydrogen of their own. They're fully oxidised (In at +3, Sc at +3), so no cation dopes them, and they have no carriers. A learned potential cooled each from a melt, at 30 K/ps from 1,900 to 700 K, at no pressure. Its cations began mixed at random, and cells so small can't show whether they would separate. 2 more of this film's cells were dropped for beginning to crystallise. r²SCAN relaxed the cells to zero pressure, though a cube keeps a shear stress, mostly of 1 to 2 GPa, and aged them: it put a vacancy (neutral, and +2) or a proton at each O, or a hydride beside each metal atom, relaxed, undid that and relaxed again, and kept forms that were over 0.04 eV lower with no O–O or metal–metal bond. A wider search can still find lower ones. A sputtered or ALD film isn't made so, and its structure may differ.", "known_errors": "A random sample of defects was repeated, across some tens of amorphous oxides of In or Sn with various other cations. At the same structures, 34 r²SCAN levels differed in VASP by 0.03 eV, and 70 formation energies by 0.05 (root mean squares; 2 and 4% of the gap). From each method's conduction edge, 136 levels lay on average 0.53 eV higher in r²SCAN than in the RPA with G₀W₀'s edge, and 0.38 higher in HSE06 (20 and 14% of G₀W₀'s gap). DD-PBE0's and HISS's differed from the RPA's by 2 and 4% of it (root mean squares), though their gaps are 19 and 23% wider. None of those was a one-electron level, or that of a hydroxyl's own search. The following tests are of the same methods in amorphous In–Ga–Zn oxides, and not in this film. At 34 sites r²SCAN's search was repeated with twice the effort and another seed. Of their 60 forms, 49 kept their energy within 0.05 eV. Seven came out lower, by up to 0.4 eV (about 30% of r²SCAN's gap), and four higher, by up to 0.75. Forms in five compositions were relaxed again in cells eight times as large, in r²SCAN at the lower cutoff and with no new search. Some bare vacancies then gave their electrons to the band, and fell by 0.4 to 1.5 eV (30% of r²SCAN's gap or more), so the small cell can hold forms that a film wouldn't. They were all three neutral ones whose filled level lay within 0.3 eV of the conduction edge, three of 13 from there to 0.7, and seven of nine at +1 within 0.6, but none of 13 deeper forms. With electrons kept at the defect, 39 levels moved by 0.05 eV (root mean square; 4% of that gap), and 81 formation energies by 0.06, but 20 others, in which more than five atoms move over 0.5 Å, by 0.18 (15%). Where the ionised vacancy barely stays at its site, how far it settles depends on the search. ", "lab_check": "Nothing that this method gives for defects in this film has been checked against measurements. Against six measured amorphous oxides with Sn or Mg, HSE06's gaps were on average 31% too narrow, and HISS's and DD-PBE0's 12 and 15% off (root mean squares). What follows is of the same method in oxides of In, Ga and Zn alone. We found no measured thermodynamic level or formation energy of this defect in an amorphous film, so those and their trends with composition are unchecked. In crystalline ZnO, each method makes the vacancy deep, with no stable +1 charge, as is observed. Its filled level's depth there was 32% (1.0 eV) less than its absorption peak's energy in HSE06, which misses our bar of 0.8 eV, and 9 to 11% less in DD-PBE0 and HISS. With no bar set, 53 neutral vacancies' filled levels in amorphous InGaZnO₄ were compared with the mean optical depths of states in two sorts of transistor, which were put down to vacancies only by comparison with DFT. On average HSE06's were 17 and 31% too shallow, DD-PBE0's 36 and 13% too deep, and HISS's within 15%. HSE06's gap of amorphous InGaZnO₄ is 21% under measured ones, and DD-PBE0's and HISS's are 8 to 9% over.", "cell": {"atoms": "In50 Sc10 O90", "side_Å": 12.51, "film's_density_g/cm³": 6.45}, "site": "cell 2, site 81 (In3), an O that was chosen at random, apart from its cell's others, but its defect then led to a lower form of the cell, in which it needn't be a typical one", "that_O_in_the_perfect_film": {"its_metals_(and_how_many_O_each_has)": "In at 2.11 Å (6 O), In at 2.14 Å (6 O), In at 2.18 Å (6 O)", "Bader_charge_e": -1.28, "electron's_potential_energy_over_the_mean_at_O_eV": 0.54, "atoms_within_3.5_Å_xyz": "O 0.00 0.00 0.00; In -1.96 -0.59 -0.53; In 0.97 -0.64 1.80; In 0.06 1.93 -1.01; O 1.11 -2.49 0.50; O -2.06 1.64 -1.16; O 0.16 2.75 0.90; O -0.83 -1.18 2.89; O -2.98 0.13 1.25; O 2.78 1.47 -0.99; O 0.59 1.37 -2.94; O -2.25 -2.61 0.02"}, "cell's_gap_eV": {"r²SCAN": 1.62, "HSE06": 2.52, "DD-PBE0": 3.18, "HISS": 3.39, "HSE06, relaxed": 2.57}, "calculated_static_permittivity_in_the_correction": 18.0, "charges": [{"charge": "+2", "starting_structures": "29", "film's_change": {"furthest_move": "O by 1.38 Å", "move_over_0.5_Å": "6 O", "bonds_broken": "6 In–O and 1 Sc–O", "bonds_made": "2 In–O and 1 Sc–O"}, "atoms_within_3.5_Å_xyz": "O -1.59 1.18 -0.82; In -2.13 -0.79 -0.51; O 1.16 -2.07 0.54; In 0.16 2.22 -1.16; O 0.36 2.30 0.94; In 1.19 -0.67 2.18; O -0.75 -1.12 2.95; O -3.02 0.03 1.31; O -2.04 -2.61 0.40; O 2.85 1.44 -1.04; O 0.69 1.39 -2.98; In 1.73 -2.57 -1.62", "formation_energy_eV": {"r²SCAN": 2.57, "HSE06": 2.4, "DD-PBE0": 3.02, "HISS": 3.19, "HSE06, relaxed": 2.46}, "of_which_the_images'_correction_in_r²SCAN_eV": 0.22, "a_lower_form_one_hop_away": {"hop": "the vacancy moves", "barrier_in_r²SCAN_eV": 0.86, "formation_energy_eV": {"r²SCAN": 2.29, "HSE06": 2.13, "DD-PBE0": 2.74, "HISS": 2.93, "HSE06, relaxed": 2.17}}}, {"charge": "+1", "starting_structures": "6, of which 5 gave electrons to the conduction band", "trapped_electrons": {"of_the_highest_filled_level": "In with 4 O has 32% (and gains 0.50 e), In with 5 O has 5% (and gains 0.12 e)", "closest_of_those_metals": "In–In at 3.80 Å, against 3.27 in the perfect film"}, "film's_change": {"furthest_move": "O by 1.24 Å", "move_over_0.5_Å": "16 O and 3 In", "bonds_broken": "10 In–O and 5 Sc–O", "bonds_made": "11 In–O"}, "trapped_electrons'_Kohn–Sham_level_eV": {"r²SCAN": -0.49, "HSE06": -0.91, "DD-PBE0": -1.53, "HISS": -1.38, "HSE06, relaxed": -0.94}, "formation_energy_eV": {"r²SCAN": 3.34, "HSE06": 3.41, "DD-PBE0": 3.72, "HISS": 4.34, "HSE06, relaxed": 3.41}, "of_which_the_images'_correction_in_r²SCAN_eV": 0.1}, {"charge": "0", "starting_structures": "29, of which 10 gave electrons to the conduction band", "trapped_electrons": {"of_the_highest_filled_level": "In with 4 O has 18% (and gains 0.63 e), In with 3 O has 17% (and gains 0.57 e)", "closest_of_those_metals": "In–In at 2.78 Å, against 3.27 in the perfect film"}, "film's_change": {"furthest_move": "O by 1.11 Å", "move_over_0.5_Å": "15 O and 2 In", "bonds_broken": "10 In–O and 3 Sc–O", "bonds_made": "9 In–O"}, "atoms_within_3.5_Å_xyz": "In -0.32 1.34 -0.87; In -1.43 -1.14 -0.30; O 1.30 -1.78 0.50; O 0.42 2.02 0.98; In 1.23 -0.48 2.16; O -2.89 0.11 1.11; O 0.50 1.40 -2.80; O -0.68 -1.07 2.92; In 1.60 -2.50 -1.56; O -0.51 -3.02 -1.40; O 2.85 1.57 -1.03", "trapped_electrons'_Kohn–Sham_level_eV": {"r²SCAN": -1.03, "HSE06": -1.62, "DD-PBE0": -2.25, "HISS": -2.18, "HSE06, relaxed": -1.69}, "formation_energy_eV": {"r²SCAN": 2.93, "HSE06": 2.74, "DD-PBE0": 2.74, "HISS": 3.28, "HSE06, relaxed": 2.7}}], "level_(+2/0)_from_the_conduction_edge_eV": {"r²SCAN": 0.18, "HSE06": 0.17, "DD-PBE0": -0.14, "HISS": 0.05, "HSE06, relaxed": 0.12}, "that_level_with_the_lower_forms_one_hop_away_eV": {"r²SCAN": 0.32, "HSE06": 0.3, "DD-PBE0": 0.0, "HISS": 0.18, "HSE06, relaxed": 0.27}, "stable_charge_at_the_conduction_edge,_before_any_hop": {"r²SCAN": "+2", "HSE06": "+2", "DD-PBE0": "0", "HISS": "+2", "HSE06, relaxed": "+2"}, "those_methods_agree_on_it": false, "levels_with_every_charge_at_the_chosen_site_eV": {"(+2/+1)": {"r²SCAN": 0.76, "HSE06": 1.01, "DD-PBE0": 0.71, "HISS": 1.15, "HSE06, relaxed": 0.95}, "(+1/0)": {"r²SCAN": -0.41, "HSE06": -0.67, "DD-PBE0": -0.98, "HISS": -1.06, "HSE06, relaxed": -0.71}}, "correlation_energy_U_there,_the_second_electron's_level_less_the_first's_eV": {"r²SCAN": -1.17, "HSE06": -1.68, "DD-PBE0": -1.68, "HISS": -2.21, "HSE06, relaxed": -1.66}, "notes": ["Adding this defect and undoing it lowered the cell by 0.05 eV in r²SCAN, so the search began again from the lower cell, in which the chosen O may have moved, and all values are counted from that.", "At charge +1, in r²SCAN, the highest filled level lies over the conduction edge or within 0.6 eV of it, so in a larger cell the band may take its electrons.", "At charge 0, the film doesn't go back once the defect is undone, but in r²SCAN stays 0.36 eV over where it began."], "note_on_the_runs": "A run of rough relaxations has up to four, with the time of all and the steps of the longest.", "run_times": ["rough r²SCAN relaxations of a search, in our DFT code, 76 runs (149 to 150 atoms): 68 to 1,718 s each on 4 vCPUs (AMD EPYC, AMD EPYC 9755, Intel Xeon).", "relaxations with a learned potential, and not DFT, 4 runs (149 atoms): 4 to 8 s each on one shared H100.", "r²SCAN relaxation and single point, in our DFT code, 7 runs (149 to 150 atoms): 187 to 713 s each on 8 vCPUs (AMD EPYC, AMD EPYC 9755, Intel Xeon).", "single points in HSE06, DD-PBE0, HISS, with the search for lower states, in our DFT code, 4 runs (149 to 150 atoms): 39 to 146 s each on one H100.", "HSE06 relaxation and single point, in our DFT code, 4 runs (149 to 150 atoms): 22 to 53 s each on one H100.", "the molecule O₂ in each method, in our DFT code (2 atoms): 246 s on 8 vCPUs (AMD EPYC).", "r²SCAN force constants by finite differences, in our DFT code (150 atoms): 234 s on 8 vCPUs (AMD EPYC).", "single points in r²SCAN, HSE06, DD-PBE0, HISS, with the search for lower states, in our DFT code (150 atoms): 110 s on one H100.", "single points in HSE06, with the search for lower states, in our DFT code (150 atoms): 33 s on one H100."]}